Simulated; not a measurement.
{"formula": "LuP3O9", "space_group": "Cc", "property": "refractive index and optical absorption", "method": {"name": "r²SCAN by independent particles, moved to HSE06's gap, without excitons, local fields, phonons or spin–orbit coupling", "program": "dft", "known_error": "In our tests on 54 crystals with direct gaps over 1.2 eV, it missed the refractive index measured below the gap by 3% on average, while Abbe numbers were about a quarter too high, and absorption near the edge was often only half the measured."}, "notes": ["r²SCAN puts lutetium's filled 4f level too high, so it may form the valence top here or mix into it, where a real crystal's doesn't.", "The onsets share the error of HSE06's gap. In our tests on 19 crystals other than halides to which it gave over 6 eV, HSE06 missed the measured gap, mostly an edge of absorption, by 0.65 eV on average, and was usually too narrow.", "The remaining notes are on the crystal's structure and ground state.", "The gap in r²SCAN is typically 20 to 30% too narrow, by our tests."], "caution": "The crystal's structure or ground state is in some doubt; see the notes after the results.", "values": {"refractive_index_at_long_wavelengths": 1.56, "electronic_permittivity": 2.45, "refractive_index_at_589_nm": 1.58, "refractive_index_at_589_nm_by_polarisation": {"along b": 1.57, "nearly perpendicular to the ab plane": 1.57, "at 7° from a": 1.58}, "birefringence_at_long_wavelengths": 0.014, "birefringence_at_589_nm": 0.014, "abbe_number": 79, "onset_of_direct_absorption_at_1_per_μm_eV": 8.42, "onset_above_band_gap_eV": 0.78, "onset_of_direct_absorption_at_10_per_μm_eV": 9.17, "direct_absorption_at_589_nm_per_μm": 0, "efficiency_of_an_ideal_solar_cell_0.5_μm_thick_by_direct_absorption_percent": 0.0}, "structure": {"cell": {"a": 14.032, "b": 6.687, "c": 9.972, "beta": 127.51}, "sites": [["Lu", "4a", 0, 0.2338, 0], ["P", "4a", 0.1499, 0.4129, 0.8336], ["P", "4a", 0.2574, 0.0778, 0.773], ["P", "4a", 0.3497, 0.3951, 0.6651], ["O", "4a", 0.0626, 0.3226, 0.8542], ["O", "4a", 0.1024, 0.4863, 0.1709], ["O", "4a", 0.1359, -0.0075, 0.1275], ["O", "4a", 0.2291, 0.4289, 0.4798], ["O", "4a", 0.2476, 0.2489, 0.876], ["O", "4a", 0.3213, 0.1828, 0.7037], ["O", "4a", 0.3441, 0.0718, 0.3988], ["O", "4a", 0.3633, 0.4531, 0.285], ["O", "4a", 0.4524, 0.3716, 0.6594]], "relaxed_in": "r²SCAN", "starting_structure": "a calculated one from the Materials Project"}, "ground_state": {"method": "r²SCAN", "program": "dft", "energy_above_hull_meV_per_atom": 11, "magnetic_order": "none"}, "notes_on_the_results": {"notes": ["Every transition is moved up by 1.27 eV, which makes the least direct gap 7.67 eV, as in HSE06. The band gap in HSE06 is 7.64 eV, and without phonons nothing is absorbed between the two.", "The transition across r²SCAN's least direct gap, at Γ, is weak: its Kane energy 2|p|²/m is 0.15 eV, as a mean over polarisations. The first transition at that point whose mean Kane energy is 1 eV or more lies 1.70 eV higher.", "Direct absorption that is under 1 per μm, but can still matter in a thick piece, begins at the least direct gap of 7.67 eV.", "Some polarisation reaches 1 per μm at 8.30 eV, and at 8.47 eV all of them do, a spread of 0.17 eV. The first polarisation lies at 19° from c and the last at 18° from a, 89° apart.", "Up to 15 eV, the mean ε₂, smoothed, has peaks of 2.6 at 9.8 eV and 3.2 at 11.5 eV.", "The remaining notes are on the crystal's structure and ground state.", "The crystal lies 11 meV per atom above another structure of this formula, one from the Materials Project in space group P2_1/m."]}, "run_times": {"this_property": ["HSE06 single point with band energies (26 atoms, 18 k-points, bands at 5 k-points): 39 s on 16 vCPUs (AMD EPYC).", "r²SCAN single point with independent-particle optics, 2 runs (26 atoms, 48 k-points): 72 s (1 k-point for the optics, 64 empty bands) and 18 min (95 empty bands) on 4 vCPUs (AMD EPYC).", "Together these used 86 vCPU-minutes."]}}